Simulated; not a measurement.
{"material": "amorphous SiO₂/largely crystalline HfO₂ with an oxide layer of 75% Ba and 25% Dy", "family": "dipole layers between amorphous silica and largely crystalline hafnia", "design": {"dopant": "Ba", "codopant": "Dy", "share": 25}, "added_cations_1e14_per_cm2": {"Ba": 5.44, "Dy": 1.81}, "method": "Learned potentials made this structure. NEP89 quenched the two films, and PET-MAD relaxed them, and then, with every mass set to 25 u, melted the middle of the stack at 5000 K, held it at 3200 K for 4.5 ps, cooled it to 1400 K in 9 ps and then to 100 K, and relaxed it. r²SCAN in our DFT code at 500 eV (PAW, Γ point, dipole correction) then relaxed it for up to 12 steps, towards 0.12 eV/Å. Atoms tagged 0 stayed where the potentials put them, and those tagged 2 moved as one body. The undoped stacks' and crystalline oxides' values were calculated beforehand in our DFT code, with the same PAW files. A threshold shift is the vacuum step of a blank, which is the same stack with a layer of HfO₂, less this stack's. The learned potential is poor for open 4f shells, so it melted Y in place of Dy, and only the DFT relaxation tells the two apart. There Dy is trivalent, with its 4f electrons held in the core, so their levels are left out of the gap.", "check_against_measurements": "This method missed its check: for six elements, differences between mean shifts were 0.32 V off, where 0.25 was allowed and predicting no change gives 0.44. That supports a large change's direction, and not its size. The other quantities are unchecked. No measured shift was compared for Ba. Measured with Dy alone, in other stacks: about −0.25 V from a 1 nm cap, of which an unknown share reached the interface (Van Elshocht et al., Journal of Vacuum Science and Technology B 27, 209, 2009).", "limits": "There is no silicon channel, gate metal or fixed charge, and the layer was put at the interface by hand. The potentials have no explicit long-range electrostatics. PET-MAD's energies favour large dipoles more than r²SCAN's do, so it probably exaggerates differences between layers. The slab's free faces can set its gap. The melt's height is fixed by an assumed volume for each oxide, which the added thickness mostly repeats.", "note": "This is one small glass. Its step scatters from glass to glass by 0.6 to 1.2 V, depending on the layer, so only the mean of many is a prediction. A state's shares are as our DFT code divides it among the atoms, and another division would give other shares.", "caution": "Some of these results are doubtful; see the notes after them.", "zero_of_the_shifts": "The blank only adds HfO₂ to HfO₂, which should shift nothing, yet its vacuum step lies 0.26 ± 0.05 V from that of the stack with no layer, for an unknown cause. So the zero of these shifts is unsure by about that much, and those from the blank were mostly more negative than the measured ones.", "threshold_shift_of_all_cells_V": {"mean": -1.202, "standard_error": 0.08, "cells": 128, "mean_from_the_stack_with_no_layer": -0.937}, "r2SCAN": {"vacuum_step_hafnia_less_silica_eV": -0.395, "slab_gap_eV": 4.048, "highest_filled_state_shares": {"O": 0.9, "Si": 0.0, "Hf": 0.01, "Ba": 0.07, "Dy": 0.02}, "lowest_empty_state_shares": {"O": 0.69, "Si": 0.13, "Hf": 0.02, "Ba": 0.15, "Dy": 0.0}, "threshold_shift_V": -1.604, "largest_force_left_eV_per_angstrom": 0.175, "dopants": {"Ba": {"effective_coordination_number": 5.14, "oxygen_bond_angstrom": 2.701, "share_of_its_oxygens_on_Si": 0.38, "share_of_its_oxygens_on_Hf": 0.57}, "Dy": {"effective_coordination_number": 5.66, "oxygen_bond_angstrom": 2.27, "share_of_its_oxygens_on_Si": 0.1, "share_of_its_oxygens_on_Hf": 0.8}}, "Si_O_Si_bridges": 46, "oxygens_on_one_Si": 4, "O_O_bonds": 0}, "HSE06_on_that_structure": {"vacuum_step_hafnia_less_silica_eV": -0.51, "slab_gap_eV": 4.996}, "structure_from_the_learned_potentials": {"cell_angstrom": [10.5, 10.5, 30.0], "elements": "O O O O Si O O Si O O O Si O O Si O O Si O O O O O O O O O O Si O Si O Si O O Si O Si O O O O Si O Si O O Si O O Si Si Si O O Si O O O O O Si Si O Si Si O Si Si Si O O O O O O O O O O O Hf Hf O Hf Hf O O O O O O O O O O O O O Hf O Hf O Hf O O O Hf O O O O Hf O O O O O Hf O Hf O Hf Hf Hf Hf Hf Hf Hf Hf O O O Hf Hf O O Hf O O O Hf O Hf Ba O Ba O Dy Ba Ba O Dy O O O Ba Ba O O O", "tags": "10111101010011110011001101001001100010001001010101010111000000010100100111211111222121211122212122222212121112221111221211211111212212222222111211111111111111111", "positions_angstrom": [[0.697, 1.68, 10.195], [8.316, 8.392, 5.673], [6.439, 2.092, 12.818], [2.063, 0.512, 12.205], [2.878, 1.867, 11.708], [8.226, 5.343, 12.914], [6.318, 6.711, 5.495], [5.231, 3.131, 13.202], [1.421, 1.264, 5.749], [3.747, 1.406, 10.39], [6.534, 1.057, 6.174], [5.37, 5.598, 6.186], [6.131, 0.539, 10.741], [4.461, 5.153, 9.805], [8.777, 9.258, 11.684], [1.95, 3.218, 11.525], [9.181, 1.003, 5.815], [1.27, 0.757, 9.046], [5.587, 10.101, 13.354], [10.149, 2.696, 12.575], [0.269, 9.429, 5.95], [5.67, 9.144, 5.982], [4.299, 9.324, 10.453], [3.134, 7.328, 9.414], [2.613, 5.385, 7.79], [6.635, 6.251, 11.021], [7.86, 4.992, 8.351], [8.038, 2.604, 7.532], [5.167, 5.633, 11.173], [3.978, 0.631, 5.95], [2.709, 4.539, 6.406], [9.095, 6.17, 10.334], [3.482, 8.007, 10.844], [3.137, 3.019, 6.703], [5.168, 0.045, 8.247], [8.206, 8.943, 8.574], [1.427, 9.84, 9.829], [0.126, 0.5, 6.332], [1.202, 4.577, 5.813], [2.591, 0.856, 8.119], [5.149, 4.427, 12.23], [9.595, 8.329, 7.995], [6.825, 8.054, 6.256], [4.303, 6.919, 11.758], [2.78, 1.459, 6.618], [3.838, 2.288, 12.974], [8.992, 4.563, 6.011], [8.154, 6.29, 11.665], [10.44, 6.802, 6.021], [5.388, 3.623, 14.711], [10.389, 5.257, 6.494], [1.354, 9.749, 11.44], [3.793, 6.082, 8.63], [10.355, 9.512, 11.982], [9.799, 3.769, 10.172], [6.445, 0.484, 12.357], [3.939, 5.173, 5.518], [8.042, 10.459, 8.008], [7.034, 8.044, 7.885], [0.086, 0.824, 7.945], [4.993, 6.322, 7.587], [9.786, 8.22, 6.38], [7.77, 4.099, 7.001], [8.33, 9.095, 10.152], [9.235, 4.966, 9.22], [4.814, 0.233, 9.854], [6.305, 4.276, 6.343], [5.329, 0.082, 6.624], [0.291, 2.929, 11.17], [7.97, 1.132, 6.896], [10.423, 5.112, 8.128], [2.218, 8.41, 11.788], [10.018, 9.045, 18.507], [9.632, 3.502, 20.849], [5.705, 7.059, 24.451], [10.21, 7.051, 20.81], [4.402, 3.571, 20.8], [6.8, 5.697, 18.672], [3.045, 10.064, 17.195], [7.548, 8.38, 19.325], [8.468, 1.807, 22.689], [1.748, 8.804, 24.077], [4.334, 0.056, 22.978], [4.205, 1.678, 18.933], [9.582, 3.558, 22.978], [8.234, 3.577, 18.868], [5.746, 5.302, 22.495], [10.263, 3.723, 16.116], [9.724, 0.064, 20.849], [9.515, 0.432, 16.57], [8.147, 7.054, 24.503], [2.896, 0.055, 24.502], [3.219, 5.306, 22.69], [1.588, 1.582, 15.553], [0.455, 7.057, 24.449], [1.665, 3.479, 20.611], [5.705, 3.555, 24.453], [0.498, 8.804, 22.492], [2.896, 3.555, 24.505], [1.747, 5.305, 24.077], [8.147, 0.055, 24.502], [7.0, 8.804, 24.079], [7.032, 9.591, 17.011], [1.748, 1.803, 24.078], [1.688, 0.223, 20.271], [0.496, 5.306, 22.491], [2.203, 8.375, 19.458], [3.244, 10.146, 19.12], [5.067, 7.1, 20.861], [3.219, 1.806, 22.689], [8.47, 8.804, 22.688], [8.467, 5.306, 22.687], [8.471, 10.276, 18.258], [8.344, 7.824, 12.321], [4.864, 8.745, 18.77], [5.001, 6.854, 16.605], [8.146, 3.557, 24.505], [5.746, 1.797, 22.495], [6.618, 7.656, 17.593], [0.495, 1.796, 22.493], [5.618, 1.791, 20.376], [7.05, 3.164, 17.318], [6.998, 1.803, 24.079], [0.423, 8.921, 20.279], [0.234, 1.979, 16.886], [5.65, 5.248, 20.293], [0.392, 1.825, 20.312], [0.389, 5.144, 20.308], [4.333, 3.556, 22.982], [6.001, 8.938, 20.394], [2.896, 7.055, 24.503], [5.747, 8.803, 22.495], [6.91, 0.433, 19.668], [9.584, 0.056, 22.976], [6.999, 5.305, 24.08], [3.219, 8.805, 22.688], [0.456, 3.557, 24.447], [4.334, 7.057, 22.978], [5.706, 0.056, 24.451], [0.455, 0.056, 24.449], [1.754, 5.371, 18.832], [2.976, 3.576, 19.0], [6.863, 3.454, 20.291], [9.584, 7.056, 22.976], [1.389, 9.549, 15.358], [9.538, 5.027, 18.824], [2.144, 3.876, 14.832], [4.313, 5.183, 18.819], [3.097, 7.038, 17.899], [8.48, 3.277, 14.273], [6.246, 7.693, 14.15], [7.67, 6.929, 16.13], [5.486, 4.66, 16.884], [3.574, 3.59, 16.967], [9.325, 1.832, 18.765], [4.587, 10.476, 20.87], [10.067, 6.38, 16.846], [4.977, 1.095, 16.381], [1.859, 7.155, 16.201], [8.011, 10.474, 12.411], [1.423, 2.218, 18.484]]}, "structure_after_r2SCAN": {"cell_angstrom": [10.5, 10.5, 30.0], "elements": "O O O O Si O O Si O O O Si O O Si O O Si O O O O O O O O O O Si O Si O Si O O Si O Si O O O O Si O Si O O Si O O Si Si Si O O Si O O O O O Si Si O Si Si O Si Si Si O O O O O O O O O O O Hf Hf O Hf Hf O O O O O O O O O O O O O Hf O Hf O Hf O O O Hf O O O O Hf O O O O O Hf O Hf O Hf Hf Hf Hf Hf Hf Hf Hf O O O Hf Hf O O Hf O O O Hf O Hf Ba O Ba O Dy Ba Ba O Dy O O O Ba Ba O O O", "tags": "10111101010011110011001101001001100010001001010101010111000000010100100111211111222121211122212122222212121112221111221211211111212212222222111211111111111111111", "positions_angstrom": [[0.653, 1.662, 10.191], [8.316, 8.392, 5.673], [6.493, 2.058, 12.608], [2.127, 0.534, 12.1], [2.934, 1.875, 11.6], [8.181, 5.354, 12.839], [6.318, 6.711, 5.495], [5.3, 3.078, 13.037], [1.421, 1.264, 5.749], [3.851, 1.412, 10.326], [6.534, 1.057, 6.174], [5.37, 5.598, 6.186], [6.22, 0.418, 10.673], [4.48, 5.143, 9.771], [8.832, 9.255, 11.671], [2.04, 3.227, 11.336], [9.181, 1.003, 5.815], [1.27, 0.757, 9.046], [5.619, 10.077, 13.291], [10.338, 2.844, 12.615], [0.269, 9.429, 5.95], [5.67, 9.144, 5.982], [4.306, 9.306, 10.453], [3.138, 7.33, 9.404], [2.613, 5.385, 7.79], [6.645, 6.336, 10.942], [7.86, 4.992, 8.351], [8.038, 2.604, 7.532], [5.207, 5.644, 11.12], [3.978, 0.631, 5.95], [2.709, 4.539, 6.406], [9.117, 6.195, 10.293], [3.497, 7.989, 10.844], [3.137, 3.019, 6.703], [5.168, 0.045, 8.247], [8.206, 8.943, 8.574], [1.433, 9.831, 9.802], [0.126, 0.5, 6.332], [1.202, 4.577, 5.813], [2.591, 0.856, 8.119], [5.241, 4.4, 12.118], [9.595, 8.329, 7.995], [6.825, 8.054, 6.256], [4.3, 6.88, 11.736], [2.78, 1.459, 6.618], [3.873, 2.281, 12.875], [8.992, 4.563, 6.011], [8.159, 6.313, 11.607], [10.44, 6.802, 6.021], [5.506, 3.476, 14.539], [10.389, 5.257, 6.494], [1.394, 9.755, 11.417], [3.793, 6.082, 8.63], [10.404, 9.507, 11.969], [9.8, 3.767, 10.165], [6.503, 0.43, 12.294], [3.939, 5.173, 5.518], [8.042, 10.459, 8.008], [7.034, 8.044, 7.885], [0.086, 0.824, 7.945], [4.993, 6.322, 7.587], [9.786, 8.22, 6.38], [7.77, 4.099, 7.001], [8.366, 9.086, 10.145], [9.235, 4.966, 9.22], [4.863, 0.191, 9.848], [6.305, 4.276, 6.343], [5.329, 0.082, 6.624], [0.352, 2.965, 11.146], [7.97, 1.132, 6.896], [10.423, 5.112, 8.128], [2.236, 8.404, 11.784], [10.158, 8.322, 18.184], [9.716, 2.752, 20.548], [5.796, 6.339, 24.138], [10.306, 6.342, 20.482], [4.458, 2.842, 20.485], [6.861, 5.095, 18.5], [3.01, 9.264, 16.854], [7.66, 7.739, 19.047], [8.559, 1.087, 22.376], [1.839, 8.084, 23.765], [4.425, -0.664, 22.665], [4.241, 0.98, 18.564], [9.672, 2.837, 22.665], [8.333, 2.824, 18.573], [5.837, 4.582, 22.182], [10.342, 3.148, 15.935], [9.823, -0.661, 20.52], [9.664, -0.292, 16.267], [8.238, 6.333, 24.191], [2.986, -0.665, 24.189], [3.31, 4.586, 22.377], [1.674, 0.928, 15.229], [0.545, 6.337, 24.137], [1.745, 2.753, 20.295], [5.796, 2.835, 24.14], [0.588, 8.083, 22.18], [2.987, 2.835, 24.192], [1.838, 4.585, 23.764], [8.238, -0.666, 24.189], [7.091, 8.084, 23.766], [7.362, 8.645, 16.582], [1.839, 1.083, 23.765], [1.796, -0.489, 19.922], [0.587, 4.586, 22.178], [2.306, 7.66, 19.147], [3.347, 9.431, 18.756], [5.128, 6.414, 20.555], [3.309, 1.086, 22.376], [8.561, 8.084, 22.376], [8.558, 4.586, 22.375], [8.581, 9.538, 17.949], [8.413, 7.82, 12.305], [4.981, 8.063, 18.461], [4.976, 6.285, 16.391], [8.237, 2.837, 24.192], [5.837, 1.077, 22.183], [6.647, 6.908, 17.398], [0.586, 1.076, 22.181], [5.653, 1.082, 20.023], [7.255, 2.664, 16.95], [7.089, 1.083, 23.767], [0.546, 8.212, 19.991], [0.311, 1.342, 16.542], [5.695, 4.546, 20.021], [0.485, 1.096, 19.986], [0.46, 4.414, 20.028], [4.424, 2.836, 22.669], [6.083, 8.258, 20.107], [2.987, 6.335, 24.19], [5.837, 8.083, 22.182], [6.971, -0.236, 19.27], [9.675, -0.664, 22.663], [7.09, 4.585, 23.767], [3.309, 8.085, 22.375], [0.546, 2.837, 24.134], [4.424, 6.337, 22.666], [5.797, -0.664, 24.138], [0.546, -0.665, 24.137], [1.795, 4.683, 18.552], [3.038, 2.897, 18.686], [6.897, 2.729, 19.925], [9.675, 6.336, 22.663], [1.165, 8.786, 15.202], [9.582, 4.305, 18.582], [1.97, 3.79, 14.645], [4.364, 4.519, 18.547], [3.105, 6.295, 17.598], [8.412, 3.294, 14.264], [6.415, 7.505, 14.196], [7.52, 5.84, 15.941], [5.617, 4.112, 16.632], [3.576, 3.056, 16.642], [9.422, 1.098, 18.435], [4.67, 9.771, 20.545], [9.988, 5.897, 16.845], [4.238, 0.748, 15.699], [1.802, 6.269, 15.87], [8.077, 10.469, 12.398], [1.499, 1.527, 18.136]]}, "notes_on_the_results": {"known_limit": "Where our DFT code holds a lanthanide's 4f shell in the core, it uses pslibrary's PAW files with an added f projector. That projector was set by agreement with VASP, so a repeat in VASP isn't wholly independent. "}, "run_times": ["melt and quench of 2 cells with the learned potential PET-MAD, 64 runs (161 atoms): 2,192 to 5,043 s each on 4 vCPUs (AMD EPYC, Intel Xeon).", "r²SCAN relaxation in our DFT code, 128 runs (161 atoms): 113 to 1,314 s each on 16 vCPUs (AMD EPYC, Intel Xeon).", "HSE06 single point in our DFT code, 4 runs (161 atoms): 537 to 1,134 s each on 16 vCPUs (AMD EPYC, Intel Xeon)."]}